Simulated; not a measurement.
{"formula": "Al4B6O15", "space_group": "R3", "property": "point defect", "of": {"defect": "Be on B's site", "site": ["B", "9b", 0.185, 0.0422, 0.3136]}, "method": {"name": "HSE06 supercell at one k-point, with the atoms held where r²SCAN left them after a search in PBEsol, and corrected for its size", "program": "VASP 6.6.1, with our DFT code for the band gap and the permittivities, and pydefect 0.10.1 for the correction", "known_error": "Only two deep acceptors' levels were checked, which were 0.06 and 0.13 eV deeper than measured; it binds localised holes less deeply than our study in r²SCAN, by up to 2 eV in the widest gaps."}, "notes": ["Charges from +1 to −1 were calculated, in a supercell of 100 atoms whose images lie 10.9 Å apart. There, at one mean-value k-point, away from Γ, VASP relaxed eleven defect structures with PBEsol, and then, with r²SCAN, the best at each charge that the defect held. A relaxation stops, often at its first step in the second functional, once it is predicted to gain under 4 meV more in the first or 8 meV in the second, and that gain is counted. One that runs out of steps may have up to 50 meV left. The size correction (after Kumagai and Oba) uses a static permittivity of 5.2 to 6.0 by axis. Of two sites it is on the one that is lowest at a charge of −1, by 0.28 eV in PBEsol. Its other charges were started only there, and on another site its levels may differ.", "Only the nearest neighbours are listed, so longer bonds may be left out.", "The remaining notes are on the crystal's structure and ground state.", "The gap in r²SCAN is typically 20 to 30% too narrow, by our tests."], "caution": "Some of these results are doubtful; see the notes after them.", "structure": {"cell": {"a": 11.44, "c": 6.48}, "sites": [["Al", "3a", 0, 0, 0], ["Al", "9b", 0.0243, 0.7675, 0.0578], ["B", "9b", 0.185, 0.0422, 0.3136], ["B", "9b", 0.1968, 0.1356, 0.6579], ["O", "9b", 0.0578, 0.155, 0.1805], ["O", "9b", 0.0702, 0.6844, 0.2594], ["O", "9b", 0.1549, 0.1176, 0.8594], ["O", "9b", 0.1622, 0.0274, 0.5254], ["O", "9b", 0.1748, 0.7979, 0.8999]], "relaxed_in": "r²SCAN", "starting_structure": "a calculated one from the Materials Project"}, "values": {"host_band_gap_eV": 7.76, "stable_charges": [0, -1], "further_charges_may_be_stable": true, "transition_levels": [{"charges": "0/-1", "above_valence_band_eV": 1.32, "below_conduction_band_eV": 6.44}]}, "ground_state": {"method": "r²SCAN", "program": "our DFT code", "energy_above_hull_meV_per_atom": 0, "magnetic_order": "none"}, "notes_on_the_results": {"notes": ["VASP then ran HSE06 on two of the defect's structures and on the perfect cell, with the atoms held. Those are the states that were stable in r²SCAN or might become so, and the hybrid hasn't tested any other charge. The valence-band top is the perfect cell's highest level, moved by r²SCAN's step from its k-point to the true top, and the gap of 7.8 eV is HSE06's by our DFT code.", "As the Fermi level rises through the gap, the defect's charge goes from 0 to −1. (0/−1) lies 1.32 eV above the valence-band top and 6.44 eV below the conduction-band bottom. No positive state was found to be stable in the gap (but no starting structure put a second hole into the first one's distortion).", "Counting from the valence-band top, the study from r²SCAN's energies, in the same gap, has (0/−1) at 2.47 eV. That study's energy at a charge of 0 isn't plain r²SCAN's, whose self-interaction tends to spread a carrier. The trapped hole's energy is taken from its orbital, as calculated in the same structure without that carrier.", "At a charge of −1, it has 3 O at 1.53 Å, where B had 3 O at 1.38 Å. At a charge of 0, with one unpaired electron and 78% of the atoms' spin on one O, it has 3 O at 1.47 to 1.63 Å, where B had 3 O at 1.38 Å.", "With self-interaction taken out, the study in r²SCAN traps a hole 2.47 eV from the valence-band top, at a charge of 0. Methods can differ by half an eV or more on such a carrier, even on one structure.", "HSE06 often makes so wide a gap too narrow, by a few tenths of an eV or, in the widest, by over 2 eV, so levels may lie further from one edge or both than is given, and one just inside the true gap may be missed."]}, "run_times": {"this_property": ["Our DFT code, r²SCAN single point (25 atoms, 54 k-points): 15 s on 4 vCPUs (AMD EPYC).", "Our DFT code, HSE06 single point (25 atoms, 3×3×3 k-mesh): 25 s on 16 vCPUs (AMD EPYC).", "Our DFT code, r²SCAN single point with band energies (25 atoms, 80 k-points, bands at 4 k-points): 16 s on 4 vCPUs (AMD EPYC).", "Our DFT code, r²SCAN DFPT Γ-point phonons, permittivity and Born charges with their ground state (25 atoms, 54 k-points, further k-points of its own for the field's response): 46 s on 16 vCPUs (AMD EPYC).", "pydefect, finite-size charge corrections, 20 runs: 2 to 4 s each on 4 vCPUs, summing to 50 s.", "Its runs, timed or not, include those on the perfect crystal, and the semilocal search for the defect's structures."]}}